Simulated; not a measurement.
{"material": "YAu3", "space_group": "Pmmn (59)", "method": "Plane-wave PAW DFT in our DFT code, on a perfect, fully ordered crystal, which may really be disordered, or stable only at another pressure or temperature. The main method, r²SCAN, relaxed it at 0 K within its space group, and searched its primitive cell for a lower electronic or magnetic state. Its Fermi surface is in r²SCAN, PBEsol, LAK (the meta-GGA of Lebeda, Aschebrock and Kümmel), HSE06 and r²SCAN with spin–orbit coupling, all from that structure and any moments, with no further search. Spin–orbit coupling is left out unless it's named. The interpolated bands were cut into sheets at a row of energies, for a thermal mean at 295 K, and Chambers's formula was summed over the electrons' semiclassical orbits on them, without magnetic breakdown. Except in any section on phonons, the scattering isn't calculated. Every state is assumed to have either the same mean free path λ or the same relaxation time, whose size then cancels from the weak-field Hall coefficient.", "definitions": "The Hall tensor R is that of E = (R B) × J, and is negative for electrons. Its mean is a third of its trace. The Hall density is 1/|eR|, from that mean, and counts the carriers only for a single round pocket. ρλ is the resistivity times an equal path, and its mean is that of the mean conductivity. The Hall mobility is the size of the mean R over the mean resistivity, so in an anisotropic metal it mixes directions. It's left out where the anisotropy is extreme, or puts it above the mobility for every choice of axes. The ballistic conductance is per area of the named plane. x lies along a, y in the plane of a and b, and z at right angles to both.", "tests": "Our tests, as shares of a Hall tensor's largest component (or of 0.5e-10 m³/C, if that is more), for assumed scattering: in the main method, finer meshes and sheets moved about 4,000 metals' tensors at 0 K by a median 0.3%, about one in 100 by over 10%, and the worst by 56%. Our own sum over the triangles stands in for the orbits where the usual sheets failed, where ρλ differs over tenfold between directions, or where the tensors at 0 and 295 K lie very far apart. In PBEsol, VASP with BoltzTraP2 repeated 131 cells of up to 8 atoms within a median 2.5% for equal paths and 5% for equal times, though a tenth were over about 20% off, and the worst 73%. The finer settings moved the mean transverse magnetoresistance at 100 T nm by a median 0.3% of itself and up to 20%, where it's over 0.001%. HSE06's k-mesh is twice as coarse as the others', and neither it nor the phonons' meshes were tested.", "lab_check": "Our Hall coefficients missed their lab check, which was fixed beforehand for equal paths. In 15 nonmagnetic compounds at room temperature, two of them silicides and none an aluminide, the main method's differed from the measured ones by a median 59%, with one sign wrong, and 5 of 14 elements' signs were wrong too. For equal times the compounds' differed by 57%, with no sign wrong. With the phonons' own scattering they differed by 39%, with no sign wrong, in the 14 that gave a value. Most of the measurements are of films or were read off figures, and three doubtful ones were left out. Other studies of three of our worst misses, which we looked for only afterwards, differ from those used by up to tenfold and lie nearer to ours, so these figures may overstate our errors up to twofold.", "series": ["The Au–Y system: Hall coefficients", "Crystals in Pmmn with 2+4 Au and 2 X in the primitive cell: Hall coefficients"], "doubts": ["Some of these results are doubtful; see the notes after them."], "with_the_phonons'_scattering": "Its phonons weren't calculated, so its stability is unchecked too.", "Hall_coefficient_at_295_K_for_assumed_scattering_1e-10_m3_C": {"r²SCAN": {"equal_mean_free_paths": {"field along a": -0.286, "field along b": 0.477, "field along c": 3.67, "mean": 1.29}, "equal_relaxation_times": {"field along a": -3.08, "field along b": -2.99, "field along c": 1.19, "mean": -1.63}}, "PBEsol": {"equal_mean_free_paths": {"field along a": -0.68, "field along b": 0.481, "field along c": 3.06, "mean": 0.953}, "equal_relaxation_times": {"field along a": -3.33, "field along b": -2.92, "field along c": 0.709, "mean": -1.85}}, "LAK": {"equal_mean_free_paths": {"field along a": 0.042, "field along b": 0.575, "field along c": 4.66, "mean": 1.76}, "equal_relaxation_times": {"field along a": -3.51, "field along b": -3.06, "field along c": 1.2, "mean": -1.79}}, "HSE06": {"equal_mean_free_paths": {"field along a": -0.366, "field along b": 0.497, "field along c": 2.97, "mean": 1.03}, "equal_relaxation_times": {"field along a": -2.68, "field along b": -2.9, "field along c": 1.19, "mean": -1.46}}, "r²SCAN with spin–orbit coupling": {"equal_mean_free_paths": {"field along a": -1.75, "field along b": 0.494, "field along c": 3.67, "mean": 0.805}, "equal_relaxation_times": {"field along a": -4.58, "field along b": -3.81, "field along c": 0.953, "mean": -2.48}}}, "its_mean_for_equal_paths": {"sign": "All 5 methods with a value have it positive, though they share that assumption.", "range_across_methods_1e-10_m3_C": 0.955, "as_percent_of_their_mean_size": 82.0, "equal_times_give_the_opposite_sign_in": ["r²SCAN", "PBEsol", "LAK", "HSE06", "r²SCAN with spin–orbit coupling"]}, "by_band_in_r²SCAN_for_equal_paths": {"about": "The bands near the Fermi level, upwards in energy, but for those with next to no part. Two that a screw axis sticks together on a face of the zone count as one.", "bands": [{"percent_of_the_conductivity": 55.1, "part_of_the_mean_Hall_coefficient_1e-10_m3_C": 6.64}, {"percent_of_the_conductivity": 44.9, "part_of_the_mean_Hall_coefficient_1e-10_m3_C": -5.36}]}, "magnetoresistance": {"about": "The rise of the resistivity in a field, in % and to no finer than 0.001, for equal paths. It depends only on the field times the path. A mean is over fields and currents along x, y and z. These values have no lab check.", "transverse_mean": {"r²SCAN": {"100 T nm": 2.5, "1000 T nm": 66.0}, "PBEsol": {"100 T nm": 2.6, "1000 T nm": 66.0}, "LAK": {"100 T nm": 2.4, "1000 T nm": 65.0}, "HSE06": {"100 T nm": 2.6, "1000 T nm": 66.0}, "r²SCAN with spin–orbit coupling": {"100 T nm": 2.6, "1000 T nm": 65.0}}, "longitudinal_mean": {"r²SCAN": {"100 T nm": 1.0, "1000 T nm": 15.0}, "PBEsol": {"100 T nm": 1.1, "1000 T nm": 16.0}, "LAK": {"100 T nm": 0.89, "1000 T nm": 14.0}, "HSE06": {"100 T nm": 1.1, "1000 T nm": 16.0}, "r²SCAN with spin–orbit coupling": {"100 T nm": 0.87, "1000 T nm": 13.0}}, "in_r²SCAN_at_100_T_nm": {"field along x": {"current along x": 0.86, "current along y": 2.9, "current along z": 3.1}, "field along y": {"current along x": 0.95, "current along y": 1.1, "current along z": 2.8}, "field along z": {"current along x": 2.0, "current along y": 3.1, "current along z": 1.1}}}, "Fermi_surface": {"r²SCAN": {"rho_lambda_1e-16_ohm_m2": {"along a": 16.9, "along b": 14.3, "along c": 19.8, "mean": 16.7}, "mean_speed_1e5_m_s": 7.71, "ballistic_conductance_1e15_S_m2": {"(001)": 0.378, "(100)": 0.44, "(010)": 0.492, "(110)": 0.462, "(101)": 0.431, "(011)": 0.45, "(111)": 0.453}}, "PBEsol": {"rho_lambda_1e-16_ohm_m2": {"along a": 16.5, "along b": 13.7, "along c": 19.6, "mean": 16.2}, "mean_speed_1e5_m_s": 7.41, "ballistic_conductance_1e15_S_m2": {"(001)": 0.382, "(100)": 0.456, "(010)": 0.513, "(110)": 0.476, "(101)": 0.442, "(011)": 0.464, "(111)": 0.465}}, "LAK": {"rho_lambda_1e-16_ohm_m2": {"along a": 18.1, "along b": 15.6, "along c": 20.3, "mean": 17.8}, "mean_speed_1e5_m_s": 7.55, "ballistic_conductance_1e15_S_m2": {"(001)": 0.366, "(100)": 0.411, "(010)": 0.454, "(110)": 0.43, "(101)": 0.412, "(011)": 0.422, "(111)": 0.426}}, "HSE06": {"rho_lambda_1e-16_ohm_m2": {"along a": 15.3, "along b": 13.5, "along c": 20.2, "mean": 15.9}, "mean_speed_1e5_m_s": 8.73, "ballistic_conductance_1e15_S_m2": {"(001)": 0.375, "(100)": 0.483, "(010)": 0.523, "(110)": 0.491, "(101)": 0.458, "(011)": 0.468, "(111)": 0.474}}, "r²SCAN with spin–orbit coupling": {"rho_lambda_1e-16_ohm_m2": {"along a": 16.4, "along b": 14.8, "along c": 21.2, "mean": 17.1}, "mean_speed_1e5_m_s": 7.32, "ballistic_conductance_1e15_S_m2": {"(001)": 0.355, "(100)": 0.443, "(010)": 0.472, "(110)": 0.46, "(101)": 0.424, "(011)": 0.432, "(111)": 0.445}}}, "at_0_K": {"Hall_coefficient_1e-10_m3_C": {"r²SCAN": {"equal_mean_free_paths": {"field along a": 0.314, "field along b": 0.798, "field along c": 3.64, "mean": 1.58}, "equal_relaxation_times": {"field along a": -2.84, "field along b": -2.91, "field along c": 1.14, "mean": -1.54}}}, "largest_change_of_a_component_with_finer_meshes_and_sheets_in_r²SCAN": {"equal_mean_free_paths": {"1e-10_m3_C": 0.006, "percent_of_the_largest_component": 0.2}, "equal_relaxation_times": {"1e-10_m3_C": 0.003, "percent_of_the_largest_component": 0.1}}}, "copper_calculated_likewise": {"Hall_coefficient_at_295_K_1e-10_m3_C": {"with_the_phonons'_scattering": {"r²SCAN": -0.399, "PBEsol": -0.389, "RPBE": -0.477}, "equal_mean_free_paths": {"r²SCAN": -0.357, "PBEsol": -0.358, "LAK": -0.35, "HSE06": -0.375}, "equal_relaxation_times": {"r²SCAN": -0.452, "PBEsol": -0.453, "LAK": -0.444, "HSE06": -0.472}}, "transverse_magnetoresistance_at_100_T_nm_percent": {"r²SCAN": 0.027, "PBEsol": 0.027, "LAK": 0.027, "HSE06": 0.028}}, "structure_in_r²SCAN": {"conventional_cell": {"lengths_A": [5.0163, 6.198, 5.1031], "angles_deg": [90.0, 90.0, 90.0]}, "primitive_vectors_A": [[5.0163, 0.0, 0.0], [0.0, 6.198, 0.0], [0.0, 0.0, 5.1031]], "fractional_sites": [["Y", 0.0, 0.0, 0.1559], ["Y", 0.5, 0.5, 0.8441], ["Au", 0.0, 0.5, 0.1686], ["Au", 0.5, 0.0, 0.8314], ["Au", 0.0, 0.2582, 0.6609], ["Au", 0.0, 0.7418, 0.6609], ["Au", 0.5, 0.7582, 0.3391], ["Au", 0.5, 0.2418, 0.3391]]}, "notes_on_the_results": {"doubts": ["The mean Hall coefficient's sign depends on the scattering: r²SCAN's for equal paths is the opposite of that for equal times, and so may be wrong.", "In r²SCAN its bands' parts of the mean Hall coefficient for equal paths nearly cancel, so unequal scattering could change even its sign."]}, "run_times": ["r²SCAN relaxation of the crystal, with a search for lower electronic states, in our DFT code (8 atoms): 96 s on 32 vCPUs (AMD EPYC).", "r²SCAN Fermi sheets at 295 K, with their orbits in a magnetic field, in our DFT code (8 atoms): 122 s on 16 vCPUs (AMD EPYC).", "r²SCAN Fermi sheets at 0 K, with their orbits in a magnetic field, in our DFT code, 2 runs (8 atoms): 34 to 186 s each on 16 vCPUs (Intel Xeon).", "PBEsol Fermi sheets at 295 K, with their orbits in a magnetic field, in our DFT code (8 atoms): 135 s on 16 vCPUs (Intel Xeon).", "LAK Fermi sheets at 295 K, with their orbits in a magnetic field, in our DFT code (8 atoms): 119 s on 16 vCPUs (AMD EPYC).", "HSE06 Fermi sheets at 295 K, with their orbits in a magnetic field, in our DFT code (8 atoms): 310 s on 16 vCPUs (Intel Xeon).", "r²SCAN with spin–orbit coupling Fermi sheets at 295 K, with their orbits in a magnetic field, in our DFT code (8 atoms): 160 s on 16 vCPUs (AMD EPYC)."]}